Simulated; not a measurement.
{"property": "capture of carriers at a defect's level", "host": "α-Al₂O₃", "formula": "Al2O3", "space_group": "R-3c", "defect": "Y on a site of Al next to Zr on a site of Al", "symbol": "Y_Al–Zr_Al", "level": "(-2/-3)", "method": "Every value is calculated by DFT, and not measured, in our plane-wave PAW DFT code. Each is under its method's name: the screened hybrid HSE06; DD-r²SCAN, which is r²SCAN with a share of 1/ε∞ = 0.322 of unscreened exact exchange; the middle-range hybrid HISS; or plain r²SCAN, whose gap is too narrow. The cell has 190 sites, on r²SCAN's lattice, with one mean-value k-point and smooth cutoffs centred on 510 eV (HSE06 and HISS) and 540 eV (DD-r²SCAN and r²SCAN). Each charge's start came from a search of many sites, shapes and spins in r²SCAN and HSE06, on an earlier build. HSE06 relaxed those starts. To find two states that a downhill path joins, one charge's structure is then given the other charge and relaxed. Each method relaxed both states at those spins, and followed each along the line through the minima, with closed shells kept unpolarised. Lower electronic states were searched for at both minima's structures, and not at the other points. The points take a looser SCF tolerance than the default, which moved a test's energy by under 0.2 meV. Where the carrier leaves its orbital on the defect, the difference of the two curves is extended as a straight line. Levels have Kumagai and Oba's correction (Phys. Rev. B 89, 195205), and count from that method's own band edges. The ions beyond the cell are added, as a second vibration that a point charge displaces, to the relaxation energies, Huang–Rhys factors, light, barriers and cross-sections. Cross-sections follow Alkauskas, Yan and Van de Walle (Phys. Rev. B 90, 075202), on each method's anharmonic curves. All take HSE06's electron–phonon coupling with the bands within 26 meV of the edge, uncorrected for the cell's charge, and a point charge's Sommerfeld factor at HSE06's harmonic mean mass. That analysis is by our own code. There is no spin–orbit coupling, dispersion term, vibrational entropy or narrowing of the gap by vibrations.", "lab_check": {"result": "This kind missed most of the marks that were set before it was compared with measurements. Only its levels passed. The figures are HSE06's, mostly for Si, Ge and GaN, and no gate oxide or silicon nitride was checked.", "levels": "Passed in HSE06 and DD-r²SCAN, and missed in the other two. 55 of 57 were found, and missed by 0.13 eV on average (10% of the gap), and by up to 0.67. DD-r²SCAN's missed by 0.13, HISS's by 0.18 and r²SCAN's by 0.28. Differences within a host missed by 0.14 eV, which is 90% of their mean size, though those over 0.2 eV had the right sign in 93% of pairs. The only three in oxides (Ga₂O₃ and ZnO) were all about 0.4 eV too shallow (34 to 71% of their depth). HSE06's gaps of GaN and AlN are 8% too narrow, and the other hybrids' 5 to 16% too wide. Oxides' gaps may be further off.", "relaxation_energies": "Missed. 20 were too large by 0.17 eV on average (53% of the measured mean), as an offset and not a factor, and the other hybrids' were larger still. In GaN about 0.07 eV of that comes from how the measured ones are defined. Changes within a host were good to 28%, and those over 0.1 eV had the right sign in 96% of pairs. Ten phonon energies were 37% too low, largely as they leave out the ions beyond the cell.", "light": "Missed. All 16 energies were too low, by 0.45 eV on average (17%; DD-r²SCAN's missed by 12% and HISS's by 11%) and by up to 1.3 in ZnO, though changes over 0.2 eV within a host all had the right sign. Ten widths in GaN were within 11% on average, but their order was unreliable.", "cross_sections": "Missed badly. 30 of 44 got a value. The 16 that release under three times their relaxation energy were off by a median factor of 10, and by up to 10⁵. The other 14 were off by a median factor of about 6,000, and by up to 10¹⁰ or more, nearly all too low, as were all 7 at attractive centres.", "barriers": "Missed. The cross-sections' own had a value for only 11, which missed by 0.02 eV on average, or as much as their size. Of the 16 classical barriers on the curves, 8 were under 0.1 eV, and the rest were 0.12 to 2.3 eV. So a high barrier or a small cross-section here doesn't show that the real capture is slow."}, "known_error": "A random sample, of 69 levels of 25 defects, was repeated in HSE06 in a cell about twice as large, at one k-point. In gaps over 2 eV the levels moved by 0.3% of the gap on average, the relaxation energies by 1.5% of their mean and the barriers by 5% of theirs. In narrower gaps those were 1.3%, 7% and 27%, the last mostly in a few cases. Cross-sections typically moved under twofold, but at worst by over 10⁵ (in Ge). By the later, fuller set of those repeats, about one in nine distances between the minima, and one in seven Huang–Rhys factors, moved by 10% or more. Searching 26 crossings in all coordinates changed their barriers by about 20% of their mean, and lowered 5 by over 0.1 eV. In a small cell, VASP's HSE06 repeated 172 sums of the two relaxation energies to 0.3% of their mean in the wider gaps, and to 0.5% in the narrower. In one more it ended in another electronic state, and was 55% higher. A barrier that rests on an extended curve is rough. Searching 61 defects again, with three times the random moves, found a lower state at 7 of their 183 stable charges (4%).", "definitions": "Q is the mass-weighted distance along the straight line from the higher charge's minimum (x = 0) to the lower's (x = 1). A charge's relaxation energy is its energy at the other's structure above its own minimum. Its phonon energy is from the cell's curvature along Q about that minimum, and its Huang–Rhys factor counts the phonons in its relaxation. A barrier on the curves is the least classical energy at which the two states meet, with the carrier at its band's edge. Tunnelling or a crossing off the line can make a real activation energy far lower, and a repulsive centre's field adds to it. Marcus's is (released − λ)²/4λ, for the mean relaxation energy λ, where the two are within twofold. A capture is inverted if it releases more than the final charge's relaxation energy. Light's energies are vertical ones, between the level and that band's edge. They're given where they lie in the gap and both charges keep the carrier on the defect, and don't show that it glows. A width is at half height, for a Gaussian. It takes one vibration along the line for all those in the cell, and so is narrower than they would give wherever soft and stiff ones both take part. A cross-section is for direct capture by many phonons alone, into one final structure, and is the coefficient over √(3kT/m), with the density-of-states mass. It leaves out capture through excited or hydrogen-like states, other vibrations, Auger capture and light, so a real one can be far larger. The carrier is taken to be in its band, though many oxides trap holes by themselves. A host's atom between the sites, with an empty site beside it, has sometimes just swung aside by about 1 Å, with its bonds whole. A small v is a vacancy.", "notes_with_values_in_HSE06_unless_they_name_another_method": ["Some of these results are doubtful; see the notes after them."], "band_gap_eV": {"HSE06": 8.11, "DD-r²SCAN": 10.15, "HISS": 9.45, "r²SCAN": 7.15}, "level_above_valence_band_eV": {"HSE06": 7.62, "DD-r²SCAN": 8.93, "HISS": 8.47, "r²SCAN": 6.89}, "distance_between_the_minima_u½Å": {"HSE06": 4.39, "DD-r²SCAN": 5.46, "HISS": 5.46, "r²SCAN": 4.32}, "longest_move_of_an_atom_Å": {"HSE06": 0.73, "DD-r²SCAN": 0.87, "HISS": 0.87, "r²SCAN": 0.71}, "part_of_each_relaxation_energy_from_ions_beyond_the_cell_eV": 0.39, "states": [{"charge": -2, "net_spin_μB": 1, "structure_in_HSE06": "One Y lies 0.38 Å from a 6-fold site of Al, with 6 O at 2.08 to 2.37 Å. One Zr lies on a 6-fold site of Al, with 6 O at 2.02 to 2.32 Å. Those two atoms are 3.07 Å apart. Of the host's other atoms, these have drawn apart: O–Al from 1.97 to 2.62 Å.", "relaxation_energy_eV": {"HSE06": 1.42, "DD-r²SCAN": 1.53, "HISS": 1.54, "r²SCAN": 1.41}, "phonon_energy_meV": {"HSE06": 36, "DD-r²SCAN": 47, "HISS": 47, "r²SCAN": 36}, "Huang_Rhys_factor": {"HSE06": 32.0, "DD-r²SCAN": 28.0, "HISS": 28.0, "r²SCAN": 32.0}}, {"charge": -3, "net_spin_μB": 0, "structure_in_HSE06": "One Y lies 0.30 Å from a 6-fold site of Al, with 6 O at 2.09 to 2.35 Å. One Zr lies on a 6-fold site of Al, with 6 O at 2.04 to 2.35 Å and 2 Al at 2.59 to 2.63 Å. Those two atoms are 3.08 Å apart. Of the host's other atoms, these have drawn apart: Al–O from 1.97 to 2.69 Å, Al–O from 1.97 to 2.78 Å, Al–O from 1.97 to 2.74 Å and O–Al from 1.97 to 2.80 Å.", "relaxation_is_a_rough_one_from_an_extended_curve_in": "r²SCAN", "relaxation_energy_eV": {"HSE06": 1.94, "DD-r²SCAN": 2.43, "HISS": 2.42, "r²SCAN": 1.82}, "phonon_energy_meV": {"HSE06": 40, "DD-r²SCAN": 45, "HISS": 45, "r²SCAN": 39}, "Huang_Rhys_factor": {"HSE06": 42.0, "DD-r²SCAN": 49.0, "HISS": 49.0, "r²SCAN": 40.0}}], "electron_capture": {"reaction": "Y_Al–Zr_Al(-2) + e⁻ → Y_Al–Zr_Al(-3)", "centre": "repulsive", "energy_released_eV": {"HSE06": 0.5, "DD-r²SCAN": 1.22, "HISS": 0.98, "r²SCAN": 0.26}, "Marcus's_barrier_eV": {"HSE06": 0.21, "DD-r²SCAN": 0.07, "HISS": 0.13, "r²SCAN": 0.29}, "absorbed_light_that_frees_the_carrier_eV": {"HSE06": 1.91, "DD-r²SCAN": 2.75, "HISS": 2.52, "r²SCAN": 1.67}, "doubts_on_the_cross_section": "The coupling along the line is very weak, as it is where symmetry forbids it, so other vibrations, or a band just past the edge, may carry the capture.", "direct_multiphonon_cross_section_at_300_K_cm²": {"HSE06": "under 1e-24", "DD-r²SCAN": "under 1e-24", "HISS": "under 1e-24", "r²SCAN": "under 1e-24"}, "in_HSE06": {"coupling_eV_per_u½Å": 0.0014, "coupling_taken_at": "Y_Al–Zr_Al(-3)", "Sommerfeld_factor_at_300_K": 0.00023}}, "hole_capture": {"reaction": "Y_Al–Zr_Al(-3) + h⁺ → Y_Al–Zr_Al(-2)", "centre": "attractive", "energy_released_eV": {"HSE06": 7.62, "DD-r²SCAN": 8.93, "HISS": 8.47, "r²SCAN": 6.89}, "barrier_on_the_curves_eV": {"HSE06": "over 2.5", "DD-r²SCAN": "over 2.5", "HISS": "over 2.5", "r²SCAN": "over 2.5"}, "Marcus's_barrier_eV": {"HSE06": "over 2.5", "DD-r²SCAN": "over 2.5", "HISS": "over 2.5", "r²SCAN": "over 2.5"}, "emitted_light_eV": {"HSE06": 6.2, "DD-r²SCAN": 7.39, "HISS": 6.93, "r²SCAN": 5.48}, "its_width_at_0_K_eV": {"HSE06": 0.56, "DD-r²SCAN": 0.55, "HISS": 0.55, "r²SCAN": 0.56}, "doubts_on_the_cross_section": "In HSE06 the capture releases over three times its relaxation energy, where one vibration gives far too little, and other routes usually take over. An attractive centre often captures much faster through its hydrogen-like states.", "direct_multiphonon_cross_section_at_300_K_cm²": {"HSE06": "under 1e-24", "DD-r²SCAN": "under 1e-24", "HISS": "under 1e-24", "r²SCAN": "under 1e-24"}, "in_HSE06": {"coupling_eV_per_u½Å": 0.004, "coupling_taken_at": "Y_Al–Zr_Al(-3)", "Sommerfeld_factor_at_300_K": 46.0}}, "agreement_between_methods": {"the_level_lies": {"in the gap's upper half": "HSE06, DD-r²SCAN, HISS and r²SCAN"}, "the_lower_barrier_on_the_curves_is": {"the electron's": "HSE06, DD-r²SCAN, HISS and r²SCAN"}, "the_electron's_capture_is": {"not inverted": "HSE06, DD-r²SCAN, HISS and r²SCAN"}, "the_hole's_capture_is": {"inverted": "HSE06, DD-r²SCAN, HISS and r²SCAN"}, "range_of_λ_among_the_hybrids_as_percent_of_its_mean": 16}, "atoms_in_HSE06": {"orbital_that_takes_the_carrier": "By Löwdin's projections at x = 0.43 and one k-point, which can make like atoms differ, it has 47% on Zr1 (mostly d), 15% on Y1 (mostly d) and 11% on Al2 (mostly p), and 1% on the half of the atoms that is furthest from the defect.", "bonds_and_near_distances_that_change_most_Å_from_-2_to_-3": ["Al2–O16 1.969 → 2.690", "Al2–O15 2.117 → 2.782", "Al2–O14 2.085 → 2.735", "O13–Y1 3.193 → 3.458", "Al3–O16 1.982 → 1.869", "O12–Y1 3.095 → 3.203"], "columns": "atom | place at x = 0, in Å from the defect's middle | move to x = 1, in Å | moments at x = 0 and 1, in μB | Bader charges likewise", "nearest_atoms": ["Y1 | -1.10 0.60 -0.90 | 0.02 -0.02 -0.08 | 0.09 0.00 | 1.94 1.95", "Zr1 | 1.10 -0.60 0.90 | -0.02 0.03 0.00 | 0.50 0.00 | 1.34 1.37", "O1 | 0.53 0.58 2.44 | 0.00 -0.11 0.14 | 0.07 0.00 | -1.67 -1.65", "O2 | -0.17 -1.25 -0.64 | 0.07 -0.01 -0.07 | 0.03 0.00 | -1.59 -1.60", "O3 | -0.35 2.51 -0.50 | -0.01 -0.01 -0.01 | 0.00 0.00 | -1.70 -1.70", "O4 | -3.12 0.47 -0.37 | 0.01 0.00 0.01 | 0.00 0.00 | -1.67 -1.67", "O5 | 2.07 0.51 -0.68 | -0.02 0.02 -0.01 | 0.01 0.00 | -1.68 -1.68", "O6 | 3.04 -0.88 1.80 | -0.02 -0.01 0.00 | 0.02 0.00 | -1.68 -1.67", "O7 | 0.13 -2.30 1.82 | -0.01 0.01 0.01 | 0.02 0.00 | -1.68 -1.69", "O8 | 0.36 0.55 -2.69 | 0.02 -0.01 -0.04 | 0.00 0.00 | -1.68 -1.68", "O9 | 2.08 -2.11 -0.56 | 0.02 0.01 0.01 | 0.01 0.00 | -1.68 -1.68", "O10 | -1.98 -0.71 -2.67 | -0.01 0.00 -0.01 | 0.00 0.00 | -1.69 -1.69", "O11 | -1.91 1.96 -2.67 | 0.00 0.00 -0.01 | 0.00 0.00 | -1.69 -1.69", "Al1 | 1.19 1.97 0.32 | 0.00 0.03 0.01 | 0.03 0.00 | 2.35 2.35", "Al2 | -1.21 0.56 2.58 | 0.12 -0.08 -0.71 | 0.06 0.00 | 2.57 1.66", "O12 | -2.09 1.97 1.70 | -0.03 0.04 0.00 | 0.01 0.00 | -1.74 -1.75", "O13 | -2.00 -0.93 1.76 | -0.15 -0.08 0.15 | 0.05 0.00 | -1.77 -1.78", "O14 | -0.57 -0.76 4.06 | 0.01 -0.11 0.13 | 0.00 0.00 | -1.72 -1.71", "O15 | -0.50 1.92 4.04 | 0.07 0.06 0.07 | 0.00 0.00 | -1.72 -1.71", "O16 | -2.66 0.60 3.91 | -0.05 0.01 0.10 | 0.00 0.00 | -1.73 -1.71", "Al3 | -1.19 0.61 5.25 | -0.01 -0.01 -0.13 | 0.00 0.00 | 2.59 2.59"]}, "curves_in_HSE06": {"columns": "x | Q in u½Å | the cell's energy in eV above its own minimum, of Y_Al–Zr_Al(-2) | of Y_Al–Zr_Al(-3). Brackets mark a point that the curve leaves out, as one charge's electrons are changing their state there or before it, and a dash one that wasn't obtained.", "points": ["-0.66 | -2.88 | 2.645 | –", "-0.52 | -2.27 | 1.442 | (3.432)", "-0.37 | -1.63 | 0.636 | (2.586)", "-0.25 | -1.11 | 0.260 | (2.140)", "0.00 | 0.00 | 0.000 | 1.541", "0.14 | 0.63 | 0.049 | 1.272", "0.29 | 1.25 | 0.161 | 1.005", "0.43 | 1.88 | 0.296 | 0.738", "0.57 | 2.51 | 0.433 | 0.476", "0.71 | 3.13 | 0.577 | 0.241", "0.86 | 3.76 | 0.756 | 0.068", "1.00 | 4.39 | 1.020 | 0.000", "1.21 | 5.31 | 1.677 | 0.188", "1.37 | 6.01 | 2.464 | 0.625", "1.54 | 6.76 | 3.622 | 1.414", "1.71 | 7.52 | 5.185 | 2.607"]}, "host_crystal": {"primitive_cell_Å": ["-4.7596 0.0000 0.0000", "2.3798 -4.1219 0.0000", "-2.3798 1.3740 4.3321"], "supercell_matrix": [[-2, -3, -1], [0, 2, -1], [3, 0, -1]], "nearest_image_Å": 12.7, "means_over_directions_in_r²SCAN": {"optical_permittivity": 3.1, "static_permittivity": 10.1, "mean_longitudinal_optical_phonon_meV": 108}, "masses_of_one_band_and_valley_in_HSE06": {"electron": {"density_of_states": 0.38, "harmonic_mean": 0.38}, "hole": {"density_of_states": 2.1, "harmonic_mean": 0.9}}}, "notes_on_the_results": {"notes_with_values_in_HSE06_unless_they_name_another_method": ["This Y_Al–Zr_Al(-2) lies 0.42 eV above the lowest that was found at that charge, and so is metastable. The level between the two charges' lowest states is at 8.04 eV from the valence band's edge.", "In the search for starts Y_Al–Zr_Al(-3) had another spin within 0.1 eV, so its spin is undecided.", "In r²SCAN the search's lowest Y_Al–Zr_Al(-3) had a net spin of 2 μB, but that method's values here are at HSE06's spin.", "At the other charge's structure Y_Al–Zr_Al(-3) has a lower electronic state than the one whose values are given: by 0.27 eV in HSE06 (net spin 2 μB), 0.69 eV in DD-r²SCAN (net spin 2 μB) and 0.57 eV in HISS (net spin 2 μB).", "In HSE06, DD-r²SCAN, HISS and r²SCAN an atom moves by over 0.6 Å, so one straight vibration describes the change only roughly."]}, "run_times": ["HSE06 relaxation and search for lower electronic states in our DFT code, 4 runs (190 atoms): 28 to 43 s each on one H100.", "HSE06 in our DFT code: both charges' relaxations, the points of both curves, and the searches for lower electronic states (190 atoms): 229 s on one H100.", "HSE06 relaxation of the perfect supercell, and band edges in the primitive cell, in our DFT code (190 atoms): 22 s on one H200.", "HSE06 electron–phonon couplings with the band edges in our DFT code (190 atoms): 59 s on one H100.", "DD-r²SCAN in our DFT code: both charges' relaxations, the points of both curves, and the searches for lower electronic states (190 atoms): 351 s on one H100.", "DD-r²SCAN relaxation of the perfect supercell, and band edges in the primitive cell, in our DFT code (190 atoms): 14 s on one H200.", "HISS in our DFT code: both charges' relaxations, the points of both curves, and the searches for lower electronic states (190 atoms): 318 s on one H100.", "HISS relaxation of the perfect supercell, and band edges in the primitive cell, in our DFT code (190 atoms): 28 s on one H200.", "r²SCAN in our DFT code: both charges' relaxations, the points of both curves, and the searches for lower electronic states (190 atoms): 1,336 s on 32 vCPUs (AMD EPYC 9755).", "r²SCAN relaxation of the perfect supercell, and band edges in the primitive cell, in our DFT code (190 atoms): 12 s on 32 vCPUs (AMD EPYC)."]}